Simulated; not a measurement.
{"formula": "Al2O3", "space_group": "C2/m", "property": "core-level binding energy in X-ray photoemission", "of": {"line": "O 1s"}, "method": {"name": "HSE06 without the valence electrons' spin–orbit coupling, with a core electron taken out of one atom in a supercell of 60 atoms, and the valence electrons relaxed (ΔSCF)", "program": "dft", "known_error": "In our tests without moments, this calculation in HSE06 missed 25 measured lines of B to Ti by 0.45 eV on average, mostly on the low side."}, "notes": ["The hole leaves the supercell charged. The DFT code adds 0.84 eV for its periodic images, with the electrons' permittivity of 3.0 that it gives in r²SCAN.", "Counted from the valence band's top, an energy tells as much of that top as of the atom's charge, and a spectrum that is counted from the Fermi level would lie higher.", "The sites of O are numbered as the structure lists them, and a value without a site is the mean over its atoms.", "The energies are the calculation's own, with no measured line to set their scale. In the supercell, the DFT code's search for a lower state of the electrons was off. Satellites, vibrations and surfaces are left out.", "The remaining notes are on the crystal's structure and ground state.", "A real form can lie above another if it is made at high pressure or temperature. DFT can also misrank two forms, as r²SCAN puts rutile above anatase, and hcp Co above bcc.", "The gap in r²SCAN is typically 20 to 30% too narrow, by our tests."], "values": {"binding_energy_from_the_valence_band_top_eV": 527.62, "binding_energy_from_the_valence_band_top_by_site_eV": {"O1": 527.3, "O2": 527.87, "O3": 527.69}, "counted_from": "the valence band's top"}, "structure": {"cell": {"a": 11.809, "b": 2.91, "c": 5.62, "beta": 104.05}, "sites": [["Al", "4i", 0.0904, 0, 0.2957], ["Al", "4i", 0.342, 0, 0.1828], ["O", "4i", 0.1606, 0, 0.6089], ["O", "4i", 0.1735, 0, 0.067], ["O", "4i", 0.4952, 0, 0.7573]], "relaxed_in": "r²SCAN", "starting_structure": "a measured one from the Crystallography Open Database"}, "ground_state": {"method": "r²SCAN", "program": "dft", "energy_above_hull_meV_per_atom": 21, "magnetic_order": "none"}, "notes_on_the_results": {"notes": ["The same calculation in plain r²SCAN gives a mean of 529.16 eV. Part of that difference is the core's own, and alike in all of the element's crystals.", "The remaining notes are on the crystal's structure and ground state.", "The crystal lies 21 meV per atom above another structure of this formula, a measured one (COD 2300448) in space group R-3c."]}, "run_times": {"this_property": ["HSE06 single point (10 atoms, 48 k-points): 4 s on 16 vCPUs (AMD EPYC).", "r²SCAN DFPT permittivity and Born charges with their ground state (10 atoms, 96 k-points, 96-point k-mesh for the density and further k-points of its own for the field's response): 4 s on 16 vCPUs (AMD EPYC).", "pydefect, image-charge correction: 1 s on 4 vCPUs (AMD EPYC).", "HSE06 ΔSCF core-level binding energy from a ground state and a spin-polarised core-hole run, 3 runs (60 atoms, 8 k-points): 4.2 to 4.5 min each on 16 vCPUs (AMD EPYC), summing to 13 min.", "r²SCAN single point (10 atoms, 48 k-points): 3 s on 4 vCPUs (AMD EPYC).", "r²SCAN ΔSCF core-level binding energy from a ground state and a spin-polarised core-hole run, 3 runs (60 atoms, 8 k-points): 17 to 20 s each on 16 vCPUs (AMD EPYC), summing to 57 s.", "Together these used 3.7 vCPU-hours."]}}